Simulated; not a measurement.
{"formula": "RbGe3P3", "space_group": "Pmc2_1", "property": "relaxed structure and formation energy", "method": {"name": "r²SCAN+rVV10", "program": "dft"}, "notes": ["A learned potential took the relaxation's first steps, and DFT finished it. No distortion of lower symmetry was looked for, except any that an order of spins or orbitals brings, so the crystal may be unstable against one.", "The hull is built from a list of measured and predicted phases of these elements, in the same method. Most of those were relaxed by a learned potential and then loosely by DFT, which in a few left the potential's cell as it was.", "A label such as Ge1 counts that element's sites, in the structure's order.", "The formation energy is relative to bcc Rb, diamond Ge and black P (measured enthalpies usually start from red P or else from white P, which lies higher).", "The gap in r²SCAN+rVV10 is typically 20 to 30% too narrow, by our tests."], "values": {"formation_energy_eV_per_atom": -0.241, "energy_above_hull_meV_per_atom": 16, "cohesive_energy_eV_per_atom": 3.62, "band_gap_eV": 1.31, "gap_is_direct": false, "least_direct_gap_eV": 1.74, "density_g_per_cm3": 3.57, "volume_Å3_per_atom": 26.33, "magnetic_order": "none", "dimensions_of_bonding": 3, "is_polar": true, "nearest_neighbours_Å": {"Ge–P": 2.31, "Rb–P": 3.39}, "neighbours": {"Rb": "5 P (2 at 3.39, 1 at 3.48 and 2 at 3.52 Å) and 1 Ge at 3.46 Å", "Ge1": "2 P at 2.39 Å and 1 Ge at 2.53 Å", "Ge2": "3 P (1 at 2.36 and 2 at 2.38 Å) and 1 Ge at 2.53 Å [GeP₃, with angles of 100 and 101°]", "Ge3": "4 P (1 at 2.31 and 3 at 2.34 Å) [GeP₄ tetrahedron, angles 103 to 116°]", "P1": "3 Ge (2 at 2.34 and 1 at 2.36 Å) and 1 Rb at 3.48 Å", "P2 and P3": "3 Ge at 2.31 to 2.39 Å and 2 Rb at 3.39 to 3.52 Å"}, "shortest_distances_of_other_pairs_Å": {"Rb–Rb": 3.64}, "lowest_mixture_of_other_formulas": [{"formula": "Ge", "share_of_atoms": 0.429}, {"formula": "Rb3P7", "space_group": "P4_1", "share_of_atoms": 0.357, "formation_energy_eV_per_atom": -0.508, "structure_is_by_analogy": true}, {"formula": "RbP5", "space_group": "Pmc2_1", "share_of_atoms": 0.214, "formation_energy_eV_per_atom": -0.307, "structure_is_from": "OQMD"}], "energy_above_that_mixture_meV_per_atom": 6}, "structure": {"cell": {"a": 3.645, "b": 9.448, "c": 10.703}, "sites": [["Rb", "2a", 0, 0.112, 0], ["Ge", "2a", 0, 0.2477, 0.3007], ["Ge", "2a", 0, 0.5061, 0.3624], ["Ge", "2b", 0.5, 0.3474, 0.5911], ["P", "2a", 0, 0.3017, 0.7217], ["P", "2b", 0.5, 0.1804, 0.4331], ["P", "2b", 0.5, 0.4311, 0.9942]], "relaxed_in": "r²SCAN+rVV10", "before_relaxation": {"source": "a calculated one, made by putting other elements into a structure from the Materials Project or the Crystallography Open Database and relaxing it with the learned potential PET-OMat", "space_group": "Pmc2_1", "cell": {"a": 3.714, "b": 9.624, "c": 10.952}, "sites": [["Rb", "2a", 0, 0.117, 0], ["Ge", "2a", 0, 0.2391, 0.3032], ["Ge", "2a", 0, 0.4986, 0.3581], ["Ge", "2b", 0.5, 0.3504, 0.5886], ["P", "2a", 0, 0.3104, 0.7184], ["P", "2b", 0.5, 0.1792, 0.4368], ["P", "2b", 0.5, 0.4345, 0.9851]]}}, "notes_on_the_results": {"notes": ["Through its 2 P, Ge1 shares corners with 4 Ge (Ge–P–Ge 99 to 105°). Through its 3 P, Ge2 shares corners with 6 Ge (Ge–P–Ge 92 to 104°). Through its 4 P, Ge3 shares corners with 8 Ge (Ge–P–Ge 92 to 105°). That count leaves out Rb.", "The crystal lies 16 meV per atom above another structure of this formula, one built by analogy with a form of RbGe₃As₃, in space group Pnma. That structure has a formation energy of −0.257 eV per atom and 24.3 Å³ per atom, and is listed with 28 atoms in its primitive cell. On its own mesh of k-points, that structure's gap is 1.4 eV in r²SCAN+rVV10.", "The relaxed crystal is itself among the listed phases, one built by analogy with a form of NaGe₃P₃.", "No moments survive from a start with parallel spins.", "The band gap is indirect, from a point near k = (0, 0, 0.39) to the zone-boundary point k = (0.5, 0, 0). The least direct gap lies at a point near k = (0, 0, 0.39). Here k is in the reciprocal axes of the conventional cell."], "on_the_method": {"known_error": "On compounds with a large volume per atom in our tests, it missed measured formation enthalpies by 0.06 eV per atom and volumes by 1.7% on average. Its competing phases and elements may have used any of our builds. Put on one zero, their energies agreed within 0.13 meV per atom in nine of ten, but about one magnetic run in fifty ended in another state."}}, "run_times": {"relaxation_and_ground_state": ["The learned potential PET-MAD, first guess at the structure, which DFT may not use (14 atoms): 13 s on 4 vCPUs (AMD EPYC).", "r²SCAN+rVV10 single point, 2 runs (14 atoms): 47 s (108 k-points) and 66 s (32 k-points, spin-polarised) on 4 vCPUs (Intel Xeon).", "r²SCAN+rVV10 relaxation (14 atoms, 32 k-points, 7 steps): 10 s on 16 vCPUs (Intel Xeon).", "r²SCAN+rVV10 single point with band energies (14 atoms, 32 k-points, bands at 68 k-points): 13 s on 16 vCPUs (Intel Xeon).", "r²SCAN+rVV10 single point with band energies, 2 runs (14 atoms, 32 k-points): 22 s (bands at 7 k-points) and 30 s (bands at 16 k-points) on 4 vCPUs (Intel Xeon).", "Together these used 18 vCPU-minutes."]}}